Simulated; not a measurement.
{"formula": "MgWF6", "space_group": "R-3", "property": "refractive index and optical absorption", "method": {"name": "r²SCAN+U by independent particles, moved to HSE06's gap, without excitons, local fields, phonons or spin–orbit coupling", "program": "dft", "known_error": "We have no test on magnets, and in our tests on 54 other crystals with direct gaps over 1.2 eV, it missed the refractive index measured below the gap by 3% on average."}, "notes": ["Those differ slightly, which adds to the error of any difference between the runs, and can by itself fail a check.", "In a magnet one shift for all transitions is crude, and those within an ion's own shell, which colour many such crystals, are missing. If p, d or f levels of W form a band edge, spin–orbit coupling mixes them, which can brighten a weak or forbidden transition, though not one that parity forbids, and can shrink the spread between polarisations.", "Spin–orbit coupling, which is left out, may change the gap and this spectrum.", "The onsets share the error of HSE06's gap. In our one test on a magnet of a 4d or 5d metal HSE06's gap was about 2 eV wider than the measured one, and in 44 magnetic insulators of 3d metals it missed by 0.7 eV on average.", "Coordinates of k are in the reciprocal axes of the conventional cell.", "The remaining notes are on the crystal's structure and ground state.", "The gap in r²SCAN+U may be too narrow, but a U on Mo or W can also open a gap in a crystal that is really a metal.", "The magnetic orders were compared without spin–orbit coupling, which is strong on W, and can change which is lowest.", "r²SCAN+U can choose the wrong magnetic order, or give one to a crystal that really has none."], "caution": "Some of these results are doubtful; see the notes after them.", "values": {"refractive_index_at_long_wavelengths": 1.53, "electronic_permittivity": 2.33, "refractive_index_at_589_nm": 1.55, "refractive_index_at_589_nm_by_polarisation": {"across c": 1.54, "along c": 1.57}, "birefringence_at_long_wavelengths": 0.005, "birefringence_at_589_nm": 0.027, "abbe_number": null, "onset_of_direct_absorption_at_1_per_μm_eV": 2.2, "onset_above_band_gap_eV": 0.09, "onset_of_direct_absorption_at_10_per_μm_eV": 6.18, "direct_absorption_at_589_nm_per_μm": 0, "efficiency_of_an_ideal_solar_cell_0.5_μm_thick_by_direct_absorption_percent": 1.7}, "structure": {"cell": {"a": 5.142, "c": 14.021}, "sites": [["Mg", "3a", 0, 0, 0], ["W", "3b", 0, 0, 0.5], ["F", "18f", 0.003, 0.3874, 0.2512]], "relaxed_in": "r²SCAN+U (U = 3 eV on W)", "starting_structure": "a calculated one from the Materials Project"}, "ground_state": {"method": "r²SCAN+U", "program": "dft", "energy_above_hull_meV_per_atom": 0, "magnetic_order": "ferromagnetic", "kind_of_order_is_decided_in_this_method": false}, "notes_on_the_results": {"notes": ["Every transition is moved down by 0.23 eV, which makes the least direct gap 2.18 eV, as in HSE06. The band gap in HSE06 is 2.11 eV, and without phonons nothing is absorbed between the two.", "The transition across r²SCAN+U's least direct gap, at the zone-boundary point k = (0.5, 0, 0.5), is forbidden or nearly so: its Kane energy 2|p|²/m is under 0.01 eV. No transition at that point up to 3.0 eV higher has a mean Kane energy of 1 eV.", "Some polarisation reaches 1 per μm at 2.18 eV, but from 2.27 to 5.98 eV none does, and only at 6.04 eV do they all. By axis, it is first reached at 5.98 eV across c and 2.18 eV along c. In between, the strongest absorption falls back to 0.00 per μm, at 2.46 eV.", "Up to 9 eV, the mean ε₂, smoothed, has peaks of 1.4 at 6.3 eV, 1.3 at 7.2 eV and 1.4 at 8.3 eV.", "The mean index rises by 0.0014 from 656 to 486 nm, for an Abbe number of 393.7, which doesn't count, since the crystal absorbs at or near those wavelengths.", "Sunlight (AM1.5G) offers 12.2 mA/cm² above the band gap of 2.11 eV, of which a film 500 nm thick on a mirror, with no reflection at its front, absorbs 1.1 by direct transitions. With only the radiative loss of a perfect absorber with that gap, a film's efficiency would be 1.7%.", "A weaker band lies below the main absorption, and the onset at 1 per μm may be either's.", "The remaining notes are on the crystal's structure and ground state.", "The magnetic order is undecided, since the lowest states are too close to rank with confidence."]}, "run_times": {"this_property": ["HSE06 single point with band energies (8 atoms, 4×4×4 k-mesh, bands at 2 k-points, spin-polarised): 21 s on 16 vCPUs (Intel Xeon).", "PBEsol+U single point, 2 runs (8 atoms, 25 k-points, spin-polarised): 5 s each on 4 vCPUs (AMD EPYC).", "PBEsol+U search for the lowest filling of the orbitals (8 atoms, 25 k-points, spin-polarised, light settings): 8 s on 4 vCPUs (AMD EPYC).", "HSE06 single point with band energies (8 atoms, 4×4×4 k-mesh, bands at 2 k-points, spin-polarised): 23 s on 16 vCPUs (AMD EPYC).", "r²SCAN+U single point with independent-particle optics, 2 runs (8 atoms, 8×8×8 k-mesh, spin-polarised): 11 s (1 k-point for the optics, 17 empty bands) and 97 s (29 empty bands) on 16 vCPUs (AMD EPYC).", "Together these used 42 vCPU-minutes."]}}